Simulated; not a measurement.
{"fragment": "Ni(CH3N(CH3)CH2C(CH3)O)(dmap)", "formula": "NiC10H23N2O2", "abbreviations": {"dmap": "1-dimethylamino-2-propoxide, C5H12NO"}, "face": "δ-Ni₂Si(100)", "about": "Part of a network of reactions for the thermal atomic layer deposition of Ni2Si on itself. The slab was cut from the crystal at rev-vdW-DF2's lattice (a = 5.016, b = 3.715, c = 7.040 Å), and is 6.9 Å thick, with its lowest 44% of atoms held and Ni outermost. In rev-vdW-DF2 it had the lowest surface energy, by only 1 to 3%, of 57 endings of 9 low-index faces that aren't polar, each in its smallest cell, at chemical potentials midway between those of the film's equilibria with its two neighbouring solids. In rev-vdW-DF2's tests of this slab with Cl, CO and an adatom, a finer k-mesh than the energies' moved an energy of adsorption by up to 0.007 eV (0.5%), a wider cell (where the site was the same) by 0.009 eV (0.7%), and more held layers by 0.07 eV (5.0%), where the percentages are of those energies' mean size. The film is taken to be this form of the crystal, though it may grow in another, or be amorphous.", "method": "Plane-wave PAW DFT. rev-vdW-DF2 made the structures and vibrations, from starts that learned potentials proposed, and r²SCAN+rVV10, optB88-vdW and RPBE are single points on those structures. optB88-vdW is close kin to rev-vdW-DF2, so their agreement shows little, and RPBE has no dispersion, so it binds large fragments too weakly. A star marks what is adsorbed. Each fragment is alone in its cell on a clean face, where a film that grows is crowded and rough. Energies are electronic, with no zero-point energy unless they say so. The slab is Ni72Si36, with its lowest 48 atoms held, in a cell of 1.57 nm² by 25 Å, with a dipole correction. Its k-mesh is 2×2 shifted for structures and 2×2 shifted for energies, which are extrapolated from a Gaussian smearing of 0.2 eV. Each energy had a search for lower electronic states. rev-vdW-DF2's also tested for a magnet, and the other methods have spin only where it found one. Free molecules and solids were relaxed in rev-vdW-DF2 too, in cells and meshes of their own, and each method has one cutoff for them and the slab. Atoms count as bonded within 1.22 times the sum of their covalent radii plus 0.1 Å, and hollows of different stacking aren't told apart. Wavenumbers are with the slab held still, so by the reduced mass the stretch of a bond to one of its atoms is too low, by up to about half where that atom is much the lighter.", "search": "The learned potential PET-MAD relaxed 112 starts, which were made by docking it at random sites. It then tried 96 changes to the lowest. Another learned potential relaxed 144 more starts. DFT relaxed 5 of the proposed structures. Its state came from none of those searches' starts, but from a second search or a saddle's descent.", "known_errors": ["Against 9 binding energies of H, O and small molecules on Ru, Rh and Ir, derived from measurements, the mean absolute error was 0.33 eV (29% of the mean size) in rev-vdW-DF2, 0.49 (43%) in r²SCAN+rVV10, 0.33 (29%) in optB88-vdW and 0.29 (25%) in RPBE. In rev-vdW-DF2, all of them were too strong. RPBE's error is mostly that of NH₃ and two alkanes, which it binds too weakly or not at all. In rev-vdW-DF2, 7 differences between them of over 0.2 eV (0.61 on average) were 25% off, and 100% had the right sign. So rev-vdW-DF2 missed our pass mark (0.2 eV and 25%, with differences under 50% off and 85% right in sign). Trends between faces are barely tested. No measured case had a halogen, a precursor or a large ligand, or was on Mo or a compound.", "In all 26 whole reactions that were checked against tabulated enthalpies (of metal halides, carbonyls and RuO₄), all four methods put the way from the gaseous precursor to the film too far uphill, by a mean 1.6 to 1.9 eV a molecule (47% to 57% of the mean size). Their spread doesn't show this error, and how it's shared among the steps is unknown.", "A random 75 early fragments were searched again, about three times as hard and from another seed. In rev-vdW-DF2 that found a state over 0.1 eV lower (3% of a mean formation energy) in 6 of them, by at most 0.8 eV. The larger ones among them had had about 50 to 65 starts on PET-MAD, where later ones have 112."], "first_starts_that_became_something_else_on_PET-MAD": {"Ni(CH3N(CH3)CH2C(CH3)O)* + dmap*": 6, "Ni(dmap)* + CH3N(CH3)CH2C(CH3)O*": 5, "Ni(CH3N(CH3)CHC(CH3)O)* + dmap* + H*": 1}, "formation_energy_eV": {"reaction": "Ni(solid) + 10 CH4(g) + 2 H2O(g) + 2 NH3(g) → Ni(CH3N(CH3)CH2C(CH3)O)(dmap)* + 13.5 H2(g)", "rev-vdW-DF2": 6.83, "r²SCAN+rVV10": 7.54, "optB88-vdW": 6.53, "RPBE": 12.14, "range": "5.61 eV, 68% of their mean size (1.01 eV without RPBE)", "signs": "agree"}, "in_rev-vdW-DF2": {"bonded": "Ni to 3 Ni and 3 Si; O to 1 Si; N to 1 Ni; C to 1 Ni; O to 1 Ni", "bonds_to_the_slab_Å": {"Ni1–Ni(s)": [2.36, 2.55, 2.59], "Ni1–Si(s)": [2.37, 2.53, 2.81], "O8–Si(s)": [1.77], "N12–Ni(s)": [2.05], "C25–Ni(s)": [2.07], "O26–Ni(s)": [1.93]}, "own_bonds_Å": {"C2–C6": 1.52, "Ni1–O8": 2.15, "C6–O8": 1.44, "C6–C9": 1.53, "C9–N12": 1.49, "N12–C13": 1.48, "N12–C17": 1.49, "C21–C25": 1.52, "C25–O26": 1.29, "C25–C27": 1.53, "Ni1–N30": 2.08, "C27–N30": 1.49, "N30–C31": 1.49, "N30–C35": 1.49}, "bader_charge_e": -0.73, "bader_charges_e": {"Ni1": 0.25, "C2": 0.01, "C6": 0.49, "O8": -1.29, "C9": 0.29, "N12": -0.92, "C13": 0.29, "C17": 0.29, "C21": -0.01, "C25": 0.67, "O26": -1.06, "C27": 0.28, "N30": -0.91, "C31": 0.28, "C35": 0.29}, "work_function_eV": {"clean": 4.96, "with_it": 3.52}, "d_band_centre_of_the_bonded_atoms_when_clean_eV": -1.53, "largest_move_of_a_slab_atom_Å": 0.21, "poses_and_their_eV_above_it_on_the_structures_mesh": [["Ni to 3 Ni and 3 Si; O to 1 Si; N to 1 Ni; C to 1 Ni; O to 1 Ni", 0.0], ["Ni to 3 Ni and 2 Si; O to 1 Si; C to 1 Ni; O to 1 Ni; N to 1 Ni", 0.4], ["Ni to 2 Ni and 1 Si; O to 1 Ni (×2); C to 1 Ni; N to 1 Ni", 0.52], ["Ni to 3 Ni and 2 Si; O to 1 Ni and 1 Si; N to 1 Ni", 0.54], ["Ni to 2 Ni and 1 Si; O to 1 Ni (×2); C to 1 Ni; N to 1 Ni", 0.55]], "structure_Å": "Ni1 0.00 0.00 0.65; C2 -2.79 2.13 2.60; H3 -2.92 1.04 2.55; H4 -3.39 2.58 1.80; H5 -3.16 2.48 3.57; C6 -1.32 2.50 2.43; H7 -0.73 2.06 3.26; O8 -0.77 1.92 1.24; C9 -1.16 4.02 2.51; H10 -1.92 4.52 1.88; H11 -1.36 4.30 3.57; N12 0.16 4.57 2.10; C13 1.28 3.85 2.76; H14 1.12 3.80 3.86; H15 1.37 2.85 2.33; H16 2.21 4.40 2.56; C17 0.20 5.99 2.55; H18 0.15 6.04 3.65; H19 -0.65 6.54 2.11; H20 1.13 6.45 2.19; C21 1.27 -4.73 2.46; H22 2.30 -4.73 2.05; H23 1.35 -4.77 3.56; H24 0.74 -5.63 2.10; C25 0.50 -3.48 2.05; O26 -0.79 -3.55 2.00; C27 1.24 -2.21 2.45; H28 1.57 -2.38 3.50; H29 2.16 -2.11 1.84; N30 0.54 -0.89 2.45; C31 -0.67 -0.97 3.31; H32 -1.07 0.04 3.46; H33 -0.40 -1.40 4.29; H34 -1.42 -1.61 2.83; C35 1.50 0.06 3.08; H36 1.75 -0.28 4.10; H37 2.41 0.12 2.48; H38 1.04 1.05 3.14; Ni(s) 0.04 0.48 -1.85; Si(s) -1.20 -1.58 -0.64; Si(s) 2.17 0.51 -0.56; Si(s) -0.83 2.45 -0.45; Ni(s) 1.09 -1.52 -0.79; Ni(s) -2.13 0.48 -0.76; Ni(s) 0.36 4.47 0.07; Ni(s) -0.28 -3.62 0.14"}, "run_times": ["a search for a fragment's poses with the learned potential PET-MAD (146 atoms): 2,127 s on 16 vCPUs (Intel Xeon).", "relaxations with a learned potential, and not DFT (146 atoms): 30 s on one shared H100.", "rev-vdW-DF2 relaxation of a slab, 6 runs (108 to 146 atoms): 70 to 1,075 s each on 16 vCPUs (AMD EPYC, Intel Xeon).", "rev-vdW-DF2 single point on a slab, with a search for lower electronic states, 3 runs (108 to 146 atoms): 65 to 739 s each on 16 vCPUs (AMD EPYC).", "r²SCAN+rVV10 single point on a slab, with a search for lower electronic states, 2 runs (108 to 146 atoms): 272 to 389 s each on 16 vCPUs (AMD EPYC, Intel Xeon).", "optB88-vdW single point on a slab, with a search for lower electronic states, 2 runs (108 to 146 atoms): 76 to 108 s each on 16 vCPUs (AMD EPYC, Intel Xeon).", "RPBE single point on a slab, with a search for lower electronic states, 2 runs (108 to 146 atoms): 43 to 70 s each on 16 vCPUs (AMD EPYC).", "rev-vdW-DF2 force constants of an adsorbate by finite differences in the DFT code, 7 runs (146 atoms): 1,092 to 1,702 s each on 16 vCPUs (AMD EPYC, Intel Xeon)."]}